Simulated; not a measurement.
{"formula": "ZnFeSnF6", "space_group": "C2", "property": "electronic permittivity and Born charges", "method": {"name": "HSE06 perturbation theory, with the ions held, on the structure from r²SCAN+U (U = 2.5 eV on Fe), in its magnetic order", "program": "dft", "known_error": "In our tests of HSE06 on 15 magnetic insulators, beside four in which it gave no value or didn't finish, the electronic permittivity was typically 6% from the measured one, and no crystal's mean error was much over 10%, except in two compounds of Eu, whose values were 20 and 51% too high."}, "notes": ["The indices and the reflectance, at normal incidence, hold well below the gap and above the vibrations, and the polarisability is by Clausius and Mossotti's relation. A single permittivity is a mean over directions, and the single index and the reflectance follow from the mean electronic permittivity. The principal indices are listed lowest first, and the birefringence is their spread.", "Tensors have x along a and y in the plane of a and b, and a Born tensor is that of the atom at its site's listed position, with a row for each direction of the field. An element's sites are numbered in the structure's order.", "The structure's stability wasn't tested in HSE06.", "The values leave out spin–orbit coupling.", "The remaining notes are on the crystal's structure and ground state.", "In our tests on five chlorides and bromides, the gap in r²SCAN with a U was up to 1.5 eV too narrow. We have tested no fluoride, whose gap may be several eV too narrow.", "r²SCAN+U can choose the wrong magnetic order, or give one to a crystal that really has none."], "caution": "The crystal's structure or ground state is in some doubt; see the notes after the results.", "values": {"electronic_permittivity": 2.67, "refractive_index": 1.64, "principal_refractive_indices": [1.627, 1.636, 1.643], "birefringence": 0.016, "reflectance_below_the_gap": 0.058, "electronic_polarisability_Å3_per_formula_unit": 11.1, "electronic_permittivity_tensor": [[2.68, 0, -0.01], [0, 2.65, 0], [-0.01, 0, 2.69]], "born_charges_e": [{"site": "Zn", "mean": 2.39, "tensor": [[2.51, 0, -0.04], [0, 2.41, 0], [0.06, 0, 2.26]]}, {"site": "Fe", "mean": 2.35, "tensor": [[2.49, 0, 0.22], [0, 2.37, 0], [0.13, 0, 2.18]]}, {"site": "Sn", "mean": 3.13, "tensor": [[3.06, 0, -0.08], [0, 2.99, 0], [-0.1, 0, 3.35]]}, {"site": "F1", "mean": -1.32, "tensor": [[-1.58, 0, 0.77], [-0.04, -1.07, 0.04], [0.76, 0.01, -1.32]]}, {"site": "F2", "mean": -1.33, "tensor": [[-1.16, -0.27, -0.47], [-0.29, -1.46, -0.78], [-0.47, -0.81, -1.37]]}, {"site": "F3", "mean": -1.28, "tensor": [[-1.29, 0.09, -0.35], [0.07, -1.36, 0.51], [-0.34, 0.49, -1.2]]}]}, "structure": {"cell": {"a": 5.347, "b": 9.553, "c": 5.071, "beta": 90.33}, "sites": [["Zn", "2a", 0, 0, 0], ["Fe", "2a", 0, 0.6714, 0], ["Sn", "2b", 0, 0.3464, 0.5], ["F", "4c", 0.1396, 0.8428, 0.7823], ["F", "4c", 0.1766, 0.5092, 0.7669], ["F", "4c", 0.1854, 0.1474, 0.7973]], "relaxed_in": "r²SCAN+U (U = 2.5 eV on Fe)", "starting_structure": "a calculated one from the Alexandria database"}, "ground_state": {"method": "r²SCAN+U", "program": "dft", "energy_above_hull_meV_per_atom": 60, "magnetic_order": "ferromagnetic", "kind_of_order_is_decided_in_this_method": false}, "notes_on_the_results": {"notes": ["The remaining notes are on the crystal's structure and ground state.", "The magnetic order is undecided, since the lowest states are too close to rank with confidence.", "The gap depends on the order: in r²SCAN+U and on the same k-points, another state, with opposed spins and no net moment, has a gap that is 0.09 eV wider."]}, "run_times": {"this_property": ["HSE06 single point (9 atoms, 32 k-points, spin-polarised): 2.3 min on 16 vCPUs (AMD EPYC).", "HSE06 DFPT permittivity and Born charges with their ground state (9 atoms, 32 k-points, further k-points of its own for the field's response, spin-polarised): 3.4 min on 16 vCPUs (Intel Xeon).", "Together these used 90 vCPU-minutes."]}}